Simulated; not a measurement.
{"formula": "ScCoNiSn", "space_group": "F-43m", "property": "optical response and colour of a metal", "method": {"name": "r²SCAN", "program": "dft", "known_error": "In our tests on 21 metals, its reflectance near 633 nm missed the measured one by 4 percentage points in the median, but by 19 to 28 in copper, TiN and AuAl₂, and in an earlier test by 38 in VN."}, "notes": ["The spectrum is that of independent particles, without local fields or spin–orbit coupling. The free electrons' damping isn't calculated, but taken as 0.1 eV. The transitions between bands are smeared by 0.1 eV, and their lifetimes, which would smooth peaks and dips, are left out.", "A reflectance is a flat surface's at normal incidence, and the colour is that of its mirror reflection in daylight. They and ε are means over polarisations. The film is free-standing and has that mean ε, and the sunlight is AM1.5G. The sphere is far smaller than the wavelength, and a value for a range is a mean over photon energy. The dip is the lowest clear local minimum from 390 to 750 nm, and its place is only rough.", "These are the figures of the magnetic order that is given, and can change much with that order. The plasma energy and colour can be far off if the moments are false.", "The lowest plasmon is taken as the first energy at which ε₁ rises through zero with an ε₂ under 2, or under 5 if that zero is sharp. The strongest peak of energy loss can lie far higher. Over 8 eV ε₁ often grazes zero, so the plasmon can be many eV wide, and another zero could have counted. Its energy hasn't been tested against measurement.", "The remaining notes are on the crystal's structure and ground state.", "r²SCAN puts the magnetic metals Cr, Fe and Co too low in energy beside many of their compounds, so one that has been made can seem unstable, most of all where that element is among its competing phases.", "r²SCAN can give a metal moments that are too large, or that the real one lacks, and can choose the wrong order."], "values": {"unscreened_plasma_energy_of_free_electrons_eV": 3.29, "lowest_plasmon_eV": 14.62, "interband_onset_eV": null, "reflectance_percent": {"450 nm": 41, "550 nm": 51, "633 nm": 57, "650 nm": 58}, "permittivity_at_633_nm": {"ε1": 5.0, "ε2": 29}, "dip_in_reflectance": {"wavelength_nm": 430, "reflectance_percent": 40}, "interband_ε2": {"0.5 eV": 12, "0.75 eV": 8.3, "1 eV": 7.1, "1.25 eV": 8.5, "1.5 eV": 21, "2 eV": 28, "3 eV": 13, "5 eV": 9.1}, "colour_CIELAB": {"L*": 77, "a*": 4, "b*": 11, "C*": 11}, "sunlight_absorbed_by_an_opaque_piece_percent": 52, "daylight_through_a_10_nm_film_percent": 24, "absorption_of_a_small_sphere_in_water_um2_per_um3": {"400 to 700 nm": 13, "700 to 1350 nm": 2.6}, "mean_interband_ε2_from_800_to_2500_nm": 10}, "structure": {"cell": {"a": 6.241}, "sites": [["Sc", "4a", 0, 0, 0], ["Co", "4c", 0.25, 0.25, 0.25], ["Ni", "4d", 0.75, 0.75, 0.75], ["Sn", "4b", 0.5, 0.5, 0.5]], "relaxed_in": "r²SCAN", "starting_structure": "a calculated one from the Materials Project"}, "ground_state": {"method": "r²SCAN", "program": "dft", "energy_above_hull_meV_per_atom": 22, "magnetic_order": "ferromagnetic"}, "notes_on_the_results": {"notes": ["The mean ε₁ first rises through zero at 0.70 eV, but with an ε₂ of 12 that is too damped to count as a plasmon. The lowest zero that is sharp, or has little loss, is the plasmon at 14.62 eV.", "Up to 8 eV, the mean ε₂ of the transitions between bands has local peaks of 32 at 1.9 eV and 18 at 4.0 eV. It is already over 1 at 0.3 eV, the lowest energy that is looked at, so no onset is given. A clear window, in which it stays under 1 just above the plasmon, is looked for only where the plasmon lies under 5 eV.", "The absorption of a small sphere of it in water has no strong, clear peak between 0.5 and 5 eV, but rises to 59 μm² per μm³ by 5 eV. The sphere's plasmon needs ε₁ near −3.5 and a small ε₂."]}, "run_times": {"this_property": ["r²SCAN single point with independent-particle optics (4 atoms, 15×15×15 k-mesh, 67 bands, k·p interpolation between the k-points, spin-polarised): 93 s on 4 vCPUs (AMD EPYC)."]}}